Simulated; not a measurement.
{"formula": "TiVH4", "space_group": "P4/mmm", "property": "relaxed structure and formation energy", "method": {"name": "r²SCAN", "program": "dft", "known_error": "On magnetic metals in our tests, it missed measured formation enthalpies by 0.08 eV per atom and volumes by 2% on average. Its competing phases and elements may have used any of our builds. Put on one zero, their energies agreed within 0.13 meV per atom in nine of ten, but about one magnetic run in fifty ended in another state."}, "notes": ["A learned potential took the relaxation's first steps, and DFT finished it. No distortion of lower symmetry was looked for, except any that an order of spins or orbitals brings, so the crystal may be unstable against one.", "The hull is built from a list of measured and predicted phases of these elements, in the same method. Most of those were relaxed by a learned potential and then loosely by DFT, which in a few left the potential's cell as it was.", "In our tests the cohesive energies of 22 transition metals missed by 0.4 eV per atom on average, and a compound carries its elements' errors in proportion.", "The states at the Fermi level are averaged over about 0.1 eV.", "The formation energy leaves out zero-point energy, which matters with so much hydrogen.", "The formation energy is relative to ω-Ti (lower in r²SCAN than its usual form), bcc V and H₂ molecules.", "r²SCAN can give a metal moments that are too large, or that the real one lacks, and can choose the wrong order."], "structure": {"cell": {"a": 3.082, "c": 4.333}, "sites": [["Ti", "1a", 0, 0, 0], ["V", "1d", 0.5, 0.5, 0.5], ["H", "4i", 0, 0.5, 0.2594]], "relaxed_in": "r²SCAN", "before_relaxation": {"source": "a calculated one from the Alexandria database", "space_group": "P4/mmm", "cell": {"a": 3.044, "c": 4.291}, "sites": [["Ti", "1a", 0, 0, 0], ["V", "1d", 0.5, 0.5, 0.5], ["H", "4i", 0, 0.5, 0.2629]]}}, "values": {"formation_energy_eV_per_atom": -0.411, "energy_above_hull_meV_per_atom": 2, "cohesive_energy_eV_per_atom": 3.53, "band_gap_eV": 0.0, "states_at_fermi_level_per_eV_per_atom": 0.26, "unenhanced_sommerfeld_coefficient_mJ_per_K2_per_mol_of_atoms": 0.61, "density_g_per_cm3": 4.15, "volume_Å3_per_atom": 6.86, "magnetic_order": "ferromagnetic", "kind_of_order_is_decided_in_this_method": true, "net_moment_μB_per_formula_unit": 1.75, "dimensions_of_bonding": 3, "is_polar": false, "nearest_neighbours_Å": {"V–H": 1.86, "Ti–H": 1.91}, "neighbours": {"Ti": "8 H at 1.91 Å, 8 V at 3.07 Å and 4 Ti at 3.08 Å [TiH₈ cube]", "V": "8 H at 1.86 Å, 8 Ti at 3.07 Å and 4 V at 3.08 Å [VH₈ cube]", "H": "2 V at 1.86 Å and 2 Ti at 1.91 Å"}, "lowest_mixture_of_other_formulas": [{"formula": "TiH2", "space_group": "I4/mmm", "share_of_atoms": 0.5, "formation_energy_eV_per_atom": -0.544, "structure_is_from": "the Materials Project"}, {"formula": "VH2", "space_group": "I4/mmm", "share_of_atoms": 0.5, "formation_energy_eV_per_atom": -0.282, "structure_is_from": "the Materials Project"}], "energy_above_that_mixture_meV_per_atom": 2}, "notes_on_the_results": {"notes": ["Through its 8 H, Ti shares edges with 4 Ti and 8 V. Through its 8 H, V shares edges with 8 Ti and 4 V.", "Another structure of this formula, one from the Materials Project in space group R-3m, lies 18 meV per atom above the crystal.", "The relaxed crystal is itself among the listed phases, one from OQMD.", "Its electrons could fill whole bands, but these overlap the next by at least 1.80 eV."]}, "run_times": {"relaxation_and_ground_state": ["The learned potential PET-OMat, first guess at the structure, which DFT may not use (6 atoms): 9 s on 4 vCPUs (Intel Xeon).", "r²SCAN single point, 12 runs: from 5 s (6 atoms, 768 k-points, light settings) to 17 s (12 atoms, 384 k-points, spin-polarised, light settings) on 4 vCPUs (Intel Xeon), summing to 2.1 min.", "r²SCAN single point, 3 runs (spin-polarised): from 10 s (24 atoms, 196 k-points, light settings) to 20 s (24 atoms, 512 k-points) on 16 vCPUs (Intel Xeon), summing to 40 s.", "r²SCAN relaxation (6 atoms, 864 k-points, spin-polarised, 7 steps): 17 s on 4 vCPUs (Intel Xeon).", "r²SCAN relaxation, 4 runs (spin-polarised): from 8 s (12 atoms, 432 k-points, 8 steps) to 17 s (24 atoms, 288 k-points, 6 steps) on 16 vCPUs (Intel Xeon), summing to 49 s.", "r²SCAN single point with band energies (6 atoms, 2,048 k-points, bands at 442 k-points, spin-polarised): 6 s on 16 vCPUs (Intel Xeon).", "Together these used 35 vCPU-minutes."]}}